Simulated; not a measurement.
{"formula": "MgSiO3", "space_group": "P2_1/c", "property": "point defect", "of": {"defect": "Cl on O's site", "site": ["O", "4e", 0.1344, 0.0176, 0.7447]}, "method": {"name": "r²SCAN supercell at one k-point, searched from several starting structures in PBEsol, corrected for its size, and set against HSE06's band edges, with the energies of the states that are stable or nearly so from a larger supercell of 160 atoms", "program": "VASP 6.6.1, with our DFT code for the band edges and the permittivity, and pydefect 0.10.1 for the correction", "known_error": "Twenty donors' levels were 0.15 eV from measured ones on average, but the seven deeper than 0.1 eV were 0.4 off and the worst 1.4; formation energies were 0.5 eV off for Schottky and Frenkel pairs, nearly all in halides, and a like calculation of neutral oxygen vacancies was 0.8 eV off; those tests had no larger supercell."}, "notes": ["The remaining notes are on the crystal's structure and ground state.", "The gap in r²SCAN is typically 20 to 30% too narrow, by our tests."], "caution": "Some of these results are doubtful; see the notes after them.", "values": {"host_band_gap_eV": 6.72, "stable_charges": [1, 0, -1], "transition_levels": [{"charges": "+1/0", "above_valence_band_eV": 5.35, "below_conduction_band_eV": 1.37}, {"charges": "0/-1", "above_valence_band_eV": 5.43, "below_conduction_band_eV": 1.29}], "formation_energy_with_fermi_level_at_valence_band_top_eV": {"+1": -1.31, "0": 4.04, "-1": 9.47}, "formation_energy_with_fermi_level_in_mid_gap_eV": 2.05, "growth_for_these_energies": {"favours_the_defect": "most", "chemical_potentials_from_elements_at_0_K_eV": {"Cl": -2.37, "O": -4.53}, "in_equilibrium_with": ["elemental Si", "solid SiO₂ from the Materials Project", "solid MgCl₂ from the Materials Project"]}, "unpaired_electrons": {"+1": 0, "0": 1, "-1": 0}, "capture_of_a_carrier": {"charge_before": 0, "captures": "hole", "zero_phonon_line_eV": 5.35, "relaxation_energy_eV": 2.33, "mean_phonon_energy_meV": 73, "huang_rhys_factor": 32.2, "classical_barrier_to_nonradiative_capture_eV": 0.98, "emission_peak_if_radiative_eV": 3.02, "emission_width_at_300_K_eV": 1.03}}, "structure": {"cell": {"a": 9.375, "b": 8.81, "c": 5.166, "beta": 103.28}, "sites": [["Mg", "4e", 0.2441, 0.0127, 0.4573], ["Mg", "4e", 0.2489, 0.6536, 0.4652], ["Si", "4e", 0.0536, 0.1629, 0.825], ["Si", "4e", 0.4567, 0.159, 0.2527], ["O", "4e", 0.1057, 0.193, 0.1543], ["O", "4e", 0.1239, 0.6604, 0.7474], ["O", "4e", 0.1344, 0.0176, 0.7447], ["O", "4e", 0.3665, 0.6604, 0.1797], ["O", "4e", 0.3769, 0.5009, 0.6979], ["O", "4e", 0.3938, 0.2185, 0.5115]], "relaxed_in": "r²SCAN", "starting_structure": "a measured one from the Crystallography Open Database"}, "ground_state": {"method": "r²SCAN", "program": "our DFT code", "energy_above_hull_meV_per_atom": 0, "magnetic_order": "none"}, "notes_on_the_results": {"notes": ["Charges from +1 to −1 were calculated, in a supercell of 80 atoms whose images lie 9.6 Å apart. There, at one mean-value k-point, away from Γ, VASP relaxed 34 defect structures with PBEsol, and then, with r²SCAN, the best at each charge that the defect held. A relaxation stops, often at its first step in the second functional, once it is predicted to gain under 4 meV more in the first or 8 meV in the second, and that gain is counted. One that runs out of steps may have up to 50 meV left. The size correction (after Kumagai and Oba) uses a static permittivity of 6.0 to 7.5 by axis. Each of three sites of O had its own search through the charges. The numbers here are for the site O3, on which the defect costs least in r²SCAN, to within 0.05 eV, at a charge of −1. Of the six sites that O has, only three were calculated.", "Aligned by the mean electrostatic potential, HSE06's valence-band top lies 0.88 eV below r²SCAN's, and its conduction-band bottom 0.22 eV above r²SCAN's, whose gap is 5.63 eV with the supercell's settings. Unless it is said below, a deep level stays put while those edges move, so its depth changes by that edge's shift.", "With r²SCAN, VASP also relaxed the states that are stable or nearly so in a larger supercell, of 160 atoms whose images lie 12.3 Å apart, and corrected them likewise. That changed their energies by −0.02 eV at +1, −0.02 eV at 0 and +0.06 eV at −1. The results include those changes, while the structures, the relaxation that follows a capture and any other state's energy are the first cell's. Counting from the valence-band top, the first cell alone gave (+1/−1) at 5.35 eV.", "At a charge of +1, it has 1 Si at 2.03 Å and 2 Mg at 2.34 to 2.40 Å, where O had 1 Si at 1.59 Å and 2 Mg at 1.99 to 2.04 Å, and lies 0.3 Å off the site. At a charge of 0, with one unpaired electron and 58% of the atoms' spin on one Si and one O, it has 1 Si at 2.22 Å and 2 Mg at 2.31 to 2.36 Å, where O had 1 Si at 1.59 Å and 2 Mg at 1.99 to 2.04 Å. At a charge of −1, it has 2 Mg at 2.29 to 2.34 Å, 1 Si at 2.31 Å and 2 O at 2.68 to 2.74 Å, where O had 1 Si at 1.59 Å, 2 Mg at 1.99 to 2.04 Å and 2 O at 2.59 to 2.74 Å, and one Si atom has moved 0.8 Å away from the defect's site.", "At a charge of 0 the defect can capture a hole from the valence-band top, which frees 5.35 eV. The atoms then move, by 2.6 amu^½ Å in mass-weighted distance, and give 2.33 eV to phonons, so the emission peaks at 3.02 eV. Of that relaxation, 0.34 eV is the correction for the cell's size, mostly for the ions' polarisation beyond it. The motion and its forces are only those within the cell. By the forces that set off that motion, the phonons' mean energy is 73 meV, and so the Huang–Rhys factor is 32. That makes the band 0.97 eV wide at half its height in the cold, and 1.03 eV at 300 K. The two states' parabolas cross 0.98 eV up, which is the classical barrier to capture without light. Any error in HSE06's gap passes into these energies. Stiff modes rule the phonons' mean energy, so the Huang–Rhys factor is a lower bound. The hole is taken from its band's edge, though by this method it first traps itself in this crystal, by 1.08 eV, which would lower the zero-phonon line by as much. In our tests in GaN, this method's emission peaks were 0.15 to 0.9 eV too low.", "The levels on the other sites are only for information, and are from r²SCAN's energies in the first supercell, counted from HSE06's valence-band top. On O6 it costs 0.08 eV more in mid-gap, and has (+1/−1) at 5.61 eV. On O4 it costs 0.37 eV more in mid-gap, and has (+1/−1) at 5.55 eV.", "Cl₂ and O₂ are taken as no richer than at 1000 K and 1 bar, and all else is at 0 K. With the Fermi level less than 1.31 eV above the valence-band top its energy is below zero, so it would form until it had pushed the Fermi level back.", "The charge 0 is stable by only 0.04 eV, which is within this method's error, so it may not be stable at all. Only the nearest neighbours are listed, so longer bonds may be left out. An element's sites are numbered in the order in which the structure lists them. HSE06 often makes so wide a gap too narrow, by a few tenths of an eV or, in the widest, by over 2 eV, so levels may lie further from one edge or both than is given, and one just inside the true gap may be missed. The edges' error also passes into the formation energies of charged states, and of those with a shallow or localised carrier."]}, "run_times": {"this_property": ["Our DFT code, r²SCAN single point (40 atoms, 24 k-points): 24 s on 4 vCPUs (Intel Xeon 6975P-C).", "Our DFT code, HSE06 single point with band energies (40 atoms, 16 k-points, bands at 4 k-points): 3.5 min on 16 vCPUs (AMD EPYC).", "Our DFT code, r²SCAN single point with band energies (40 atoms, 54 k-points, bands at 4 k-points): 43 s on 4 vCPUs (AMD EPYC 7R13).", "Our DFT code, r²SCAN DFPT Γ-point phonons, permittivity and Born charges with their ground state (40 atoms, 24 k-points, further k-points of its own for the field's response): 2.1 min on 16 vCPUs (AMD EPYC).", "pydefect, finite-size charge corrections, 41 runs: 2 to 3 s each on 4 vCPUs (AMD EPYC), summing to 1.7 min.", "Its runs, timed or not, include those on the perfect crystal, and any on an element, but not those behind its hull of competing phases."]}}